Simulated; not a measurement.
{"material": "amorphous Al₀.₇Hf₀.₃O₁.₂N₀.₃ on monolayer MoS₂", "family": "amorphous insulators on monolayer channels", "design": {"channel": "MoS2", "host": "Al", "guest": "Hf", "share": 0.3, "nitrogen": 0.2}, "what": "band alignment of amorphous Al₀.₇Hf₀.₃O₁.₂N₀.₃ and monolayer MoS₂, as the mean of 13 stacks", "method": "A stack is periodic, with one perfect trigonal prismatic sheet of 12 formula units between the two faces of a film of the insulator. The film was melted and quenched alone by the learned potential PET-MAD, with every mass set to 25 u, and four hydrogens on each face, which extra anions balance (two H₂O in an oxide). Restraints kept it within 21 Å, the anions apart, and each hydrogen on an anion near its face. That potential, with D3's dispersion, laid the sheet on the film and set the stack's height. Then r²SCAN+rVV10 relaxed its atoms for up to about eight steps at Γ, and r²SCAN at one other k-point lined up the sheet and the film's middle by the potentials at their atoms. The insulator's edges are medians over 6 cells of the glass alone, which PET-MAD quenched and r²SCAN relaxed. They are from PBE0 with 1/ε∞ of exact exchange, in one snapshot of PET-MAD's zero-point and 300 K vibrations. The sheet is cut from the 2H crystal, as r²SCAN+rVV10 relaxes that. Its edges are the free sheet's in HSE06, each moved as spin–orbit coupling moves r²SCAN's. The code is our DFT code, but for the crystal, the spin–orbit shifts and the glass's ε∞, which are VASP's. VASP is version 6.6.1, in our patched build r9 for the channel, and our patched build r10 for the permittivity. Stacks and cells of the glass are tested by their structures, with limits of our own, and those that fail are left out of the means. A stack fails if its film flew apart in the melt, if its film is polarised, if it holds a molecule of N₂, or if it partly crystallised. A cell of the glass fails for either of the last two reasons, and also counts as partly crystallised if neighbouring cations' bond-order vectors q₆ overlap by over 0.5 on average. One with a bond between two anions is also run in r²SCAN on 2×2×2 k-points, and fails unless it has a gap of at least 0.5 eV there. Any that fail several tests are counted under only one. The method's own check against measurements was made without these tests. A film counts as polarised if its ions' formal charges, such as −2 for O, add up to a dipole of over 15 e Å, or if its potential varies by over 1 eV with depth. That potential is r²SCAN's at the atoms, less the bulk glass's, averaged over each of six layers 3 Å deep, and without the part that the two surfaces share in the median of this design's films. PET-MAD gives forces in two ways, as the gradient of its energy and by a quicker direct prediction, which needn't agree with it. The glass alone was quenched with the gradient. The stacks, and the glasses in the method's own check against measurements, were quenched with the direct forces. The optical permittivity is from r²SCAN in VASP.", "check_against_measurements": {"summary": "This method failed its check, against 20 barriers for holes by photoemission on MoS₂ and WS₂ of one or more layers. A change of insulator was 1.31 eV off (root mean square), where 0.5 was allowed and predicting no change gives 1.28. The values were 1.0 eV off, and the worst, one each of TiO₂ and ZnO, 2.5 eV. Three changes of channel on silica were 0.95 eV off, against 0.57. Six conduction edges by internal photoemission were from 0.4 eV too low to 1.4 eV too high. These figures are from before hydrogen was tethered to the anions in the melt. The channel's gap, which the barrier for electrons subtracts, is unchecked, as are the density, the permittivity and the bonds.", "properties": {}}, "caveats": ["A stack has a gap if r²SCAN gives it over 0.3 eV at its one k-point. The others are averaged in, and the mean is unsound if they are the majority.", "By our own rule, a cell is partly crystallised if its cations' strongest Bragg peak is over half a perfect crystal's. Glassy ones have 0.15 to 0.4 of it, and some lie between.", "The hybrid's gaps of these glasses can miss those of real films by about 2 eV either way. Silica's is 9.9 eV against a measured 8.9 (Afanas'ev and Stesmans, 2000).", "The quick quench leaves defects in some films, such as molecules of water, or silicon with under four anions."], "caution": "Some of these results are doubtful; see the notes after them.", "against_photoemission": "This very pair wasn't compared. In the check's Al₀.₇₁Hf₀.₂₉O₁.₆₅ on multilayer MoS₂, the barrier for holes is 0.25 eV below one group's measured value. Nitrogen moves the valence edge, and this design may miss by another amount.", "percent_of_stacks_with_a_gap": 100.0, "channel_gap_ev": 2.088, "values": {"electron_barrier_ev": 2.054, "hole_barrier_ev": 1.227, "insulator_gap_ev": 5.37, "density_g_cm3": 5.362, "optical_permittivity": 3.571}, "standard_errors_of_sampling": {"electron_barrier_ev": 0.132, "hole_barrier_ev": 0.124, "insulator_gap_ev": 0.099, "density_g_cm3": 0.056, "optical_permittivity": 0.036}, "standard_deviation_between_stacks_ev": 0.373, "with_the_glass_edges_from": {"r2scan": {"electron_barrier_ev": 1.478, "hole_barrier_ev": 0.08}, "hse06": {"electron_barrier_ev": 1.741, "hole_barrier_ev": 0.7}, "dielectric_dependent_pbe0_at_rest": {"electron_barrier_ev": 2.2, "hole_barrier_ev": 1.255}}, "tests_of_the_structures": {"stacks": {"calculated": 16, "passed": 13, "polarised": 3}, "cells_of_the_glass": {"calculated": 6, "passed": 6}}, "estimate_for_four_sheets": {"how": "No such stack was calculated. Four free sheets' edges are placed by the potentials at their outermost sheet's atoms, in the monolayer's line-up. They are from a 6×6 k-mesh, which can widen the gap by about 0.1 eV.", "electron_barrier_ev": 2.062, "hole_barrier_ev": 1.767, "channel_gap_ev": 1.541}, "definitions": "The barrier for holes is the channel's valence edge less the insulator's, and that for electrons is the insulator's conduction edge less the channel's. By our own rule, the glass's valence edge passes over one filled level for every 20 anions, which in oxides usually puts it 0.2 to 0.7 eV under the highest, and with nitrogen can put it further. Its conduction edge passes over up to as many empty levels that are spread over fewer than ten atoms.", "notes_on_the_results": {"caveats": ["The barriers rest on the dipoles of the film's faces, which the potential and the assumed amount of hydrogen set, and the standard errors leave that out. The potential feels no long-range field, and nothing keeps a film unpolarised. So a stack's barriers are for the film's middle, between faces whose own can differ by up to 1 eV in the stacks that count. An insulator that is grown on a sheet may meet it quite differently, and its screening of the sheet's gap isn't included."]}, "run_times": ["r²SCAN and HSE06 on the channel in our DFT code, 2 runs (3 to 12 atoms): 8 to 30 s each on 16 vCPUs (AMD EPYC, Intel Xeon).", "melt and quench of the film with PET-MAD, 16 runs (144 atoms): 1,880 to 2,794 s each on 4 vCPUs (AMD EPYC).", "relaxation of the sheet on the film with PET-MAD and D3, 16 runs (180 atoms): 492 to 664 s each on 4 vCPUs (AMD EPYC).", "r²SCAN+rVV10 relaxation of the stack in our DFT code, 16 runs (180 atoms): 69 to 248 s each on 16 vCPUs (AMD EPYC, Intel Xeon).", "melt, quench and vibrations of the glass with PET-MAD, on its energy's gradient, 6 runs (115 atoms): 2,411 to 4,238 s each on 4 vCPUs (AMD EPYC, Intel Xeon).", "r²SCAN relaxation of the glass in our DFT code, 6 runs (115 atoms): 141 to 398 s each on 16 vCPUs (AMD EPYC, Intel Xeon).", "levels of the glass in our DFT code, once with HSE06 and twice with dielectric-dependent PBE0, 6 runs (115 atoms): 273 to 461 s each on 16 vCPUs (AMD EPYC)."]}